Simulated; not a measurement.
{"formula": "PtC8H12S4", "space_group": "P-1", "property": "Bader charges", "method": {"name": "r²SCAN+rVV10, with Bader's analysis of the density", "program": "our DFT code", "known_error": "In our tests on over 100 crystals, our DFT code's and VASP's mean charges of an element differed by 0.01 e in the median, and by about 0.3 e at most, in perchlorates, where our DFT code's match a calculation with all the electrons."}, "notes": ["Sites are numbered by element in the order of the structure's list, and are given only where an element's atoms differ by 0.05 e or more.", "A Bader charge is not an oxidation state: in a salt it's usually smaller, and in an alloy it also counts how the atoms share the space.", "Our own script averages the atoms' charges, and gives any maximum of the density on a bond between two like atoms of a non-metal or metalloid to those atoms.", "The values leave out spin–orbit coupling."], "caution": "The crystal's structure or ground state is in some doubt; see the notes after the results.", "values": {"mean_charges_e": {"Pt": 0.26, "C": -0.11, "H": 0.05, "S": 0.02}, "charges_of_unlike_sites_e": {"C1": -0.2, "C2": -0.02, "C3": -0.2, "C4": -0.02}, "mean_basin_volumes_Å3": {"Pt": 22.5, "C": 10.0, "H": 6.3, "S": 25.1}}, "structure": {"cell": {"a": 6.905, "b": 7.147, "c": 7.448, "alpha": 61.9, "beta": 62.47, "gamma": 88.5}, "sites": [["Pt", "1a", 0, 0, 0], ["C", "2i", 0.159, 0.7505, 0.7191], ["C", "2i", 0.1665, 0.6479, 0.5823], ["C", "2i", 0.3227, 0.7501, 0.7778], ["C", "2i", 0.4861, 0.3525, 0.2942], ["H", "2i", 0.0221, 0.6574, 0.5576], ["H", "2i", 0.1684, 0.4754, 0.674], ["H", "2i", 0.3197, 0.7305, 0.4072], ["H", "2i", 0.376, 0.3409, 0.2304], ["H", "2i", 0.3855, 0.2716, 0.4875], ["H", "2i", 0.4506, 0.4747, 0.7758], ["S", "2i", 0.0566, 0.1303, 0.1992], ["S", "2i", 0.3107, 0.8665, 0.9354]], "relaxed_in": "r²SCAN+rVV10", "starting_structure": "a measured one from the Crystallography Open Database"}, "ground_state": {"method": "r²SCAN+rVV10", "program": "our DFT code", "energy_above_hull_meV_per_atom": 89, "magnetic_order": "none"}, "notes_on_the_results": {"notes": ["The remaining notes are on the crystal's structure and ground state.", "In r²SCAN+rVV10, a gap as narrow as this crystal's is often half the real one, or less."]}, "run_times": {"this_property": ["Our DFT code, r²SCAN+rVV10 single point with Bader charges (25 atoms, 150 k-points): 19 s on 16 vCPUs (AMD EPYC)."]}}